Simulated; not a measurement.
{"formula": "PtTi3Se6", "space_group": "R-3", "property": "band gap", "method": {"name": "HSE06, without phonons or spin–orbit coupling, but for the values that name the coupling", "program": "dft", "known_error": "In our tests HSE06 closed several narrow gaps, of up to 0.3 eV, and an optical one of 0.75 eV. A zero can also be false where the real crystal has a lower symmetry."}, "notes": ["The calculation keeps the crystal's symmetry, so it could miss a gap that needs orbitals or charges to order, or atoms to pair."], "structure": {"cell": {"a": 6.205, "c": 18.334}, "sites": [["Pt", "3a", 0, 0, 0], ["Ti", "3b", 0, 0, 0.5], ["Ti", "6c", 0, 0, 0.1659], ["Se", "18f", 0, 0.3397, 0.9167]], "relaxed_in": "r²SCAN", "starting_structure": "a guess, made by putting other elements into a known structure and scaling its cell"}, "values": {"band_gap_eV": 0.0, "band_gap_with_spin_orbit_eV": 0.0}, "ground_state": {"method": "r²SCAN", "program": "dft", "energy_above_hull_meV_per_atom": 94, "band_gap_eV": 0.0, "band_gap_with_spin_orbit_eV": 0.0, "magnetic_order": "none"}, "notes_on_the_results": {"notes": ["When HSE06 is made self-consistent with spin–orbit coupling, there is still no gap."]}, "run_times": {"this_property": ["HSE06 single point with band energies (10 atoms, 81 k-points, bands at 7 k-points): 40 s on 16 vCPUs (AMD EPYC).", "HSE06 single point (10 atoms, 81 k-points): 22 s on 16 vCPUs (AMD EPYC).", "r²SCAN+SOC single point with band energies (10 atoms, 162 k-points, with a search for the band edges over many further k-points): 40 s on 16 vCPUs (AMD EPYC).", "HSE06+SOC single point with band energies (10 atoms, 81 k-points, bands at 4 k-points): 4.2 min on 32 vCPUs (AMD EPYC).", "Together these used 2.7 vCPU-hours."]}}